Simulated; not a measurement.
{"formula": "BaSrCu2As4", "space_group": "Amm2", "property": "optical response and colour of a metal", "method": {"name": "r²SCAN", "program": "dft", "known_error": "In our tests on 21 metals, its reflectance near 633 nm missed the measured one by 4 percentage points in the median, but by 19 to 28 in copper, TiN and AuAl₂, and in an earlier test by 38 in VN."}, "notes": ["The spectrum is that of independent particles, without local fields or spin–orbit coupling. The free electrons' damping isn't calculated, but taken as 0.1 eV. The transitions between bands are smeared by 0.1 eV, and their lifetimes, which would smooth peaks and dips, are left out.", "A reflectance is a flat surface's at normal incidence, and the colour is that of its mirror reflection in daylight. They and ε are means over polarisations. The film is free-standing and has that mean ε, and the sunlight is AM1.5G. The sphere is far smaller than the wavelength, and a value for a range is a mean over photon energy. The dip is the lowest clear local minimum from 390 to 750 nm, and its place is only rough.", "r²SCAN puts the filled d bands of Cu too high, so any transitions from them begin too low, in a true metal by some tenths of an eV.", "The lowest plasmon is taken as the first energy at which ε₁ rises through zero with an ε₂ under 2, or under 5 if that zero is sharp. The strongest peak of energy loss can lie far higher. Over 8 eV ε₁ often grazes zero, so the plasmon can be many eV wide, and another zero could have counted. Its energy hasn't been tested against measurement."], "values": {"unscreened_plasma_energy_of_free_electrons_eV": 5.07, "least_unscreened_plasma_energy_over_polarisations_eV": 1.19, "polarisation_of_plasmon_and_onset": "along a", "lowest_plasmon_eV": 12.96, "interband_onset_eV": null, "reflectance_percent": {"450 nm": 34, "550 nm": 39, "633 nm": 45, "650 nm": 47}, "permittivity_at_633_nm": {"ε1": 2.3, "ε2": 7.4}, "dip_in_reflectance": {"wavelength_nm": 440, "reflectance_percent": 33}, "interband_ε2": {"0.5 eV": 29, "0.75 eV": 13, "1 eV": 8.6, "1.25 eV": 5.8, "1.5 eV": 6.2, "2 eV": 7.1, "3 eV": 10, "5 eV": 7.8}, "colour_CIELAB": {"L*": 69, "a*": 4, "b*": 6, "C*": 7}, "sunlight_absorbed_by_an_opaque_piece_percent": 47, "daylight_through_a_10_nm_film_percent": 48, "width_of_hyperbolic_range_eV": 1.08, "absorption_of_a_small_sphere_in_water_um2_per_um3": {"400 to 700 nm": 20, "700 to 1350 nm": 6.8}, "mean_interband_ε2_from_800_to_2500_nm": 10}, "structure": {"cell": {"a": 4.571, "b": 4.572, "c": 16.867}, "sites": [["Ba", "2a", 0, 0, 0], ["Sr", "2b", 0.5, 0, 0.2107], ["Cu", "2a", 0, 0, 0.788], ["Cu", "2b", 0.5, 0, 0.4179], ["As", "2a", 0, 0, 0.3528], ["As", "2a", 0, 0, 0.643], ["As", "2b", 0.5, 0, 0.5711], ["As", "2b", 0.5, 0, 0.8517]], "relaxed_in": "r²SCAN", "starting_structure": "a calculated one from the Open Quantum Materials Database"}, "ground_state": {"method": "r²SCAN", "program": "dft", "energy_above_hull_meV_per_atom": 34, "magnetic_order": "none"}, "notes_on_the_results": {"notes": ["The free electrons' plasma energy is 5.07 eV (6.9 along a, 5.3 along b and 1.2 along c). The plasmon is given for light polarised along a, where the crystal conducts best. That polarisation's ε₁ first rises through zero at 2.77 eV, but with an ε₂ of 7.8 that is too damped to count as a plasmon. The lowest zero that is sharp, or has little loss, is the plasmon at 12.96 eV.", "Up to 8 eV, the mean ε₂ of the transitions between bands has a local peak of 10 at 3.9 eV. For light polarised along a, the ε₂ of the transitions between bands is already over 1 at 0.3 eV, the lowest energy that is looked at, so no onset is given. A clear window, in which it stays under 1 just above the plasmon, is looked for only where the plasmon lies under 5 eV.", "At 633 nm, by axis, ε is −5.4 + 10i along a, −1.8 + 4.2i along b and 14 + 7.9i along c. Depending on the polarisation, it reflects 56% along a, 41% along b and 38% along c, a contrast of 19 points by the unrounded values.", "Between 0.5 and 5 eV, a small sphere of it in water absorbs with its most prominent peak at 1.90 eV, where its cross-section for each volume is 23 μm² per μm³ and ε is −2.4 + 4.2i for the polarisation that absorbs most. By 5 eV that cross-section has risen further, to 60. The sphere's plasmon needs ε₁ near −3.5 and a small ε₂.", "From 0.67 eV to 1.75 eV the crystal is hyperbolic: ε₁ is negative for one polarisation and positive for another, and in both larger in size than ε₂. The loss matters least at 1.12 eV, where ε is −36 + 11i along a, −23 + 8.8i along b and 12 + 3.7i along c. Its lower end is set by the positive ε₁, and just beyond it ε is 7.4 + 7.8i along c. Its upper end is set by the negative ε₁, and just beyond it ε is −4.2 + 4.3i along b."]}, "run_times": {"this_property": ["r²SCAN single point with independent-particle optics (8 atoms, 336 k-points, 168-point k-mesh for the optics, 122 bands, k·p interpolation between the k-points): 85 s on 4 vCPUs (AMD EPYC)."]}}